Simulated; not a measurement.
{"formula": "Ag2HgSiO4", "space_group": "Fmm2", "property": "spontaneous polarisation and its reversal", "method": {"name": "r²SCAN, with a search for a non-polar structure from which the Berry phase could be followed, at 0 K", "program": "The DFT code, with our own scripts for that search", "known_error": "The error of these figures isn't known, since our tests against measurement counted no such run."}, "notes": ["Of four far references that were found, DFT was given only the nearest two.", "The values leave out spin–orbit coupling.", "The remaining notes are on the crystal's structure and ground state.", "r²SCAN puts Cu's and Ag's filled d levels too high, so such a compound's gap is typically 0.8 to 1.5 eV too narrow, and can close."], "caution": "Some of these results are doubtful; see the notes after them.", "structure": {"cell": {"a": 6.554, "b": 6.69, "c": 10.486}, "sites": [["Ag", "8b", 0.25, 0.25, 0], ["Hg", "4a", 0, 0, 0.2172], ["Si", "4a", 0, 0, 0.7628], ["O", "8c", 0, 0.1924, 0.6644], ["O", "8d", 0.2049, 0, 0.8502]], "relaxed_in": "r²SCAN", "starting_structure": "a calculated one from the Alexandria database"}, "values": {"spontaneous_polarisation_μC_per_cm2": null, "switching_barrier_upper_bound_meV_per_atom": null, "polar_well_depth_upper_bound_meV_per_atom": null, "ideal_switching_field_upper_bound_MV_per_cm": null}, "ground_state": {"method": "r²SCAN", "program": "dft", "energy_above_hull_meV_per_atom": 81, "magnetic_order": "none"}, "notes_on_the_results": {"notes": ["This run failed a check, so its figures are only in these notes, as calculated, and aren't given as values. In r²SCAN the crystal's own gap is only 0.09 eV, under our limit of 0.15 eV, below which a Berry phase may not be converged.", "No polarisation or barrier is given. The reference is a non-polar structure halfway to the reversed crystal, but it has no gap, or nearly none, in r²SCAN (whose gaps are usually too narrow). Each atom is taken straight to a nearby place of its kind in the reversed copy, so routes on which a group turns far, and most on which layers slide, aren't tried.", "Relaxed with its symmetry held, the reference has space group I-42m, and came out 2.6 meV per atom above the crystal.", "With its own axes and origin, it has a = 4.719 Å and c = 10.407 Å, with Ag at 4d (0, 0.5, 0.25), Hg at 2a (0, 0, 0), Si at 2b (0, 0, 0.5) and O at 8i (0.1969, 0.1969, 0.4059).", "The search went on to far references, which take a large shear, or a shift of over 1.2 Å for some atom or 0.56 Å as a root mean square, but any that DFT was given couldn't be relaxed, or changed too far as it relaxed."]}, "run_times": {"this_property": ["r²SCAN relaxation, 2 runs (8 atoms, 400 k-points): 15 s (6 steps) and 17 s (5 steps) on 4 vCPUs (AMD EPYC).", "r²SCAN relaxation, 3 runs (8 atoms): from 7 s (176 k-points, 2 steps) to 55 s (336 k-points, 22 steps) on 16 vCPUs (AMD EPYC), summing to 88 s.", "r²SCAN single point, 2 runs (8 atoms, 864 k-points): 8 to 21 s each on 4 vCPUs (AMD EPYC).", "r²SCAN single point (8 atoms, 390 k-points): 8 s on 16 vCPUs (AMD EPYC).", "The learned potential PET-OMat, screening of polarisation-switching paths (8 atoms, 4 paths): 2.6 min on 4 vCPUs (AMD EPYC).", "Together these used 40 vCPU-minutes."]}}